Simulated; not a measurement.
{"formula": "K2LiCu2Cl6", "space_group": "C2/m", "property": "band gap", "method": {"name": "HSE06, without phonons or spin–orbit coupling", "program": "dft", "known_error": "In our tests HSE06 and r²SCAN disagreed on which magnets are half-metals, as on Co₂MnSi and Co₂FeSi, and we have no test of one spin's gap against measurement."}, "notes": ["HSE06 exaggerates a metal's splitting of the spins, and can make a half-metal of one that really has no such gap, or no moments.", "The calculation keeps the crystal's symmetry, so it could miss a gap that needs orbitals or charges to order, or atoms to pair.", "The remaining notes are on the crystal's structure and ground state.", "r²SCAN binds monovalent Cu in halides too weakly against divalent Cu and the metal, by 0.3 to 0.5 eV for each Cu atom in our tests against measurement. So it makes the real CuCl, CuBr and CuI unstable, and halides with less Cu too stable.", "Without a U, r²SCAN+rVV10 can turn an insulating oxide or halide with moments into a metal.", "r²SCAN+rVV10 can give a metal moments that are too large, or that the real one lacks, and can choose the wrong order."], "caution": "The crystal's structure or ground state is in some doubt; see the notes after the results.", "values": {"band_gap_eV": 0.0, "gap_of_one_spin_eV": 5.28, "sizes_of_the_largest_moments_within_atomic_spheres_μB": {"Cu": 0.33}}, "structure": {"cell": {"a": 12.433, "b": 6.838, "c": 7.152, "beta": 119.34}, "sites": [["K", "4i", 0.2257, 0, 0.6987], ["Li", "2a", 0, 0, 0], ["Cu", "4i", 0.4391, 0, 0.2719], ["Cl", "4i", 0.2408, 0, 0.146], ["Cl", "8j", 0.0516, 0.2453, 0.2946]], "relaxed_in": "r²SCAN+rVV10", "starting_structure": "a calculated one from the Alexandria database"}, "ground_state": {"method": "r²SCAN+rVV10", "program": "dft", "energy_above_hull_meV_per_atom": 57, "band_gap_eV": 0.0, "magnetic_order": "ferromagnetic", "kind_of_order_is_decided_in_this_method": false}, "notes_on_the_results": {"notes": ["It is a half-metal in HSE06: the majority spin has a gap of 5.28 eV, with the Fermi level about 1.4 eV above the gap's lower edge.", "In r²SCAN+rVV10 it is a half-metal too.", "The remaining notes are on the crystal's structure and ground state.", "The magnetic order is undecided, since the lowest states are too close to rank with confidence.", "The ground state's Fermi level lies about 0.2 eV above a gap of about 0.4 eV, with 1 electron between them for every 11 atoms, and about 0.3 eV below a gap of about 3.2 eV, with 1 hole between them for every 11 atoms."]}, "run_times": {"this_property": ["HSE06 single point with band energies, 2 runs (11 atoms, 60 k-points, bands at 5 k-points, spin-polarised): 52 to 67 s each on 16 vCPUs (Intel Xeon).", "PBEsol+U single point, 2 runs (11 atoms, 16 k-points, spin-polarised): 12 s each on 4 vCPUs (Intel Xeon).", "PBEsol+U search for the lowest filling of the orbitals (11 atoms, 16 k-points, spin-polarised, light settings): 38 s on 4 vCPUs (Intel Xeon).", "Together these used 36 vCPU-minutes."]}}